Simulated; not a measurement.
{"material": "amorphous SiO₂/largely crystalline HfO₂ with an oxide layer of 50% Ce and 50% Sc", "family": "dipole layers between amorphous silica and largely crystalline hafnia", "design": {"dopant": "Sc", "codopant": "Ce", "share": 50}, "added_cations_1e14_per_cm2": {"Ce": 3.63, "Sc": 3.63}, "method": "Learned potentials made this structure. NEP89 quenched the two films, and PET-MAD relaxed them, and then, with every mass set to 25 u, melted the middle of the stack at 5000 K, held it at 3200 K for 4.5 ps, cooled it to 1400 K in 9 ps and then to 100 K, and relaxed it. r²SCAN at 500 eV (PAW, Γ point, dipole correction) then relaxed it for up to 12 steps, towards 0.12 eV/Å. Atoms tagged 0 stayed where the potentials put them, and those tagged 2 moved as one body. The undoped stacks' and crystalline oxides' values were calculated beforehand in the DFT code, with the same PAW files. A threshold shift is the vacuum step of a blank, which is the same stack with a layer of HfO₂, less this stack's.", "check_against_measurements": "This method missed its check: for six elements, differences between mean shifts were 0.32 V off, where 0.25 was allowed and predicting no change gives 0.44. That supports a large change's direction, and not its size. The other quantities are unchecked. No measured shift was compared for Ce. Measured with Sc alone, in other stacks: −0.05 V for a whole film of its oxide, with fixed charge taken out (Adachi et al., ECS Transactions 11(4), 157, 2007).", "limits": "There is no silicon channel, gate metal or fixed charge, and the layer was put at the interface by hand. The potentials have no explicit long-range electrostatics. PET-MAD's energies favour large dipoles more than r²SCAN's do, so it probably exaggerates differences between layers. The slab's free faces can set its gap. The melt's height is fixed by an assumed volume for each oxide, which the added thickness mostly repeats.", "note": "This is one small glass. Its step scatters from glass to glass by 0.6 to 1.2 V, depending on the layer, so only the mean of many is a prediction. A state's shares are as the DFT code divides it among the atoms, and another division would give other shares.", "zero_of_the_shifts": "The blank only adds HfO₂ to HfO₂, which should shift nothing, yet its vacuum step lies 0.26 ± 0.05 V from that of the stack with no layer, for an unknown cause. So the zero of these shifts is unsure by about that much, and those from the blank were mostly more negative than the measured ones.", "threshold_shift_of_all_cells_V": {"mean": -0.417, "standard_error": 0.062, "cells": 126, "mean_from_the_stack_with_no_layer": -0.152}, "r2SCAN": {"vacuum_step_hafnia_less_silica_eV": -1.05, "slab_gap_eV": 1.334, "highest_filled_state_shares": {"Si": 0.0, "O": 0.94, "Hf": 0.05, "Ce": 0.01, "Sc": 0.0}, "lowest_empty_state_shares": {"Si": 0.0, "O": 0.04, "Hf": 0.0, "Ce": 0.95, "Sc": 0.0}, "threshold_shift_V": -1.042, "largest_force_left_eV_per_angstrom": 0.07, "dopants": {"Ce": {"effective_coordination_number": 4.95, "oxygen_bond_angstrom": 2.228, "share_of_its_oxygens_on_Si": 0.29, "share_of_its_oxygens_on_Hf": 0.62}, "Sc": {"effective_coordination_number": 4.88, "oxygen_bond_angstrom": 2.055, "share_of_its_oxygens_on_Si": 0.53, "share_of_its_oxygens_on_Hf": 0.42}}, "Si_O_Si_bridges": 43, "oxygens_on_one_Si": 10, "O_O_bonds": 0}, "structure_from_the_learned_potentials": {"cell_angstrom": [10.5, 10.5, 29.0], "elements": "Si O Si Si Si O O O O Si O O Si O O O O O Si O O Si O O Si Si O Si O Si O O O O Si O O Si O Si O O O Si Si O Si Si Si O Si O O O Si O O O O O O O O Si O O O O O Si O O O Hf Hf Hf Hf Hf Hf O Hf O Hf O O O O O Hf Hf O O O O Hf O O O Hf O O O O O Hf O O O O Hf Hf Hf Hf O O O O O O O O Hf O Hf O O O Hf O O O O Hf O O O O Hf O Hf O O Hf O Ce O O O O Ce O O O Ce Sc Ce O Sc Sc O O O O O O Sc", "tags": "1111011000111011111000110010011000100100011110010011110001100100001101111212212111112121222112222111121212112122121122111121122111221122222212221111111111111111111111", "positions_angstrom": [[0.046, 1.053, 12.625], [8.66, 0.863, 9.8], [8.663, 10.105, 10.874], [2.64, 7.875, 9.29], [8.864, 7.868, 6.304], [0.239, 4.267, 12.201], [1.355, 1.916, 12.169], [5.533, 2.681, 6.641], [7.373, 4.471, 6.001], [2.384, 2.802, 8.857], [5.096, 9.565, 13.047], [8.067, 4.237, 12.799], [5.742, 6.454, 10.924], [10.433, 10.126, 8.532], [3.315, 9.356, 9.37], [9.08, 3.678, 10.279], [8.689, 8.644, 10.171], [3.192, 1.586, 9.589], [7.847, 7.533, 9.354], [9.747, 3.645, 5.352], [7.304, 3.575, 8.445], [9.928, 2.061, 5.733], [3.578, 2.769, 19.159], [10.439, 7.202, 12.612], [4.35, 5.27, 8.761], [6.373, 3.944, 7.152], [1.852, 7.419, 10.618], [0.784, 9.171, 7.52], [3.167, 4.187, 8.642], [3.528, 5.546, 12.596], [9.816, 2.931, 15.668], [6.188, 0.344, 5.623], [8.029, 0.079, 7.468], [1.421, 7.861, 8.206], [1.512, 3.406, 11.532], [2.064, 2.247, 7.394], [4.922, 0.519, 7.975], [5.861, 0.197, 12.122], [10.311, 8.581, 6.383], [8.949, 4.845, 6.134], [3.718, 6.763, 8.841], [2.852, 4.24, 11.843], [10.036, 10.313, 11.729], [8.525, 4.52, 9.015], [4.145, 0.272, 9.398], [1.906, 10.106, 6.837], [2.13, 1.106, 6.26], [9.214, 3.662, 11.881], [5.07, 1.144, 6.475], [5.334, 5.141, 7.493], [4.681, 8.904, 14.46], [7.382, 10.167, 11.839], [5.129, 0.239, 10.668], [8.233, 5.98, 9.653], [7.746, 10.481, 5.862], [3.649, 1.097, 5.677], [9.071, 6.394, 5.629], [5.366, 5.11, 10.041], [5.984, 1.612, 12.865], [9.815, 1.931, 7.362], [0.899, 1.515, 5.262], [5.102, 9.864, 15.71], [9.45, 4.824, 7.691], [9.256, 0.728, 8.3], [8.181, 7.773, 7.789], [7.981, 8.925, 5.422], [4.287, 6.638, 11.651], [6.781, 6.442, 12.147], [8.751, 1.072, 5.145], [1.404, 7.672, 12.135], [6.284, 7.592, 9.856], [1.244, 3.216, 9.937], [3.579, 7.693, 17.541], [7.022, 9.23, 23.426], [6.968, 6.024, 19.244], [8.772, 6.646, 22.327], [5.27, 1.394, 22.324], [3.652, 4.693, 19.652], [5.27, 6.643, 22.328], [10.093, 5.377, 17.549], [6.795, 2.427, 19.07], [9.366, 9.296, 16.958], [8.574, 4.188, 16.576], [2.068, 6.64, 20.142], [1.769, 0.025, 23.795], [8.607, 1.683, 20.248], [0.025, 5.237, 21.848], [0.121, 1.21, 17.917], [0.021, 9.232, 23.427], [1.77, 6.644, 22.331], [0.017, 10.486, 21.843], [1.681, 1.378, 20.261], [3.714, 4.829, 17.608], [3.519, 10.481, 21.84], [0.021, 3.98, 23.429], [7.022, 2.507, 22.036], [1.768, 2.83, 23.852], [4.932, 6.492, 20.061], [9.413, 7.216, 16.584], [1.413, 10.105, 16.345], [7.552, 5.887, 17.358], [8.772, 8.081, 23.854], [7.873, 0.886, 15.013], [5.27, 0.022, 23.797], [7.079, 9.678, 19.818], [0.022, 7.763, 22.036], [8.457, 3.458, 18.463], [1.378, 4.276, 19.483], [8.769, 0.023, 23.801], [3.538, 0.679, 19.698], [8.772, 1.395, 22.326], [3.521, 9.23, 23.425], [0.072, 9.665, 18.551], [1.77, 8.084, 23.855], [3.847, 0.768, 17.722], [7.103, 0.416, 18.296], [7.023, 10.48, 21.841], [3.52, 7.756, 22.039], [5.443, 1.356, 20.256], [8.808, 6.224, 20.124], [3.102, 8.673, 14.906], [3.999, 2.759, 17.198], [0.02, 2.514, 22.034], [0.717, 1.566, 15.987], [6.908, 7.976, 18.875], [7.022, 7.757, 22.037], [8.768, 5.272, 23.798], [3.548, 7.972, 19.496], [9.084, 9.48, 19.771], [0.254, 7.665, 18.282], [5.271, 2.83, 23.851], [3.517, 5.229, 21.845], [0.197, 5.989, 19.373], [5.803, 4.22, 19.496], [7.018, 5.231, 21.843], [3.52, 2.507, 22.037], [5.269, 5.272, 23.801], [3.519, 3.979, 23.428], [8.772, 2.831, 23.854], [1.768, 1.396, 22.323], [7.026, 4.002, 15.196], [5.271, 8.082, 23.851], [7.021, 3.978, 23.426], [1.77, 5.273, 23.808], [10.423, 2.612, 19.577], [2.249, 6.489, 13.065], [2.242, 9.537, 19.061], [0.314, 0.588, 14.152], [0.512, 7.436, 15.364], [3.254, 6.184, 15.706], [2.471, 2.379, 15.953], [9.272, 2.121, 12.517], [9.112, 5.665, 15.107], [7.338, 9.94, 16.25], [1.124, 9.158, 14.545], [6.958, 6.022, 14.208], [5.951, 2.583, 17.261], [3.274, 9.595, 16.847], [0.306, 5.818, 14.024], [5.23, 7.402, 14.708], [1.782, 9.115, 12.68], [4.841, 9.428, 19.783], [1.773, 5.046, 15.214], [4.383, 5.109, 13.879], [7.853, 7.927, 15.391], [7.42, 2.465, 13.894]]}, "structure_after_r2SCAN": {"cell_angstrom": [10.5, 10.5, 29.0], "elements": "Si O Si Si Si O O O O Si O O Si O O O O O Si O O Si O O Si Si O Si O Si O O O O Si O O Si O Si O O O Si Si O Si Si Si O Si O O O Si O O O O O O O O Si O O O O O Si O O O Hf Hf Hf Hf Hf Hf O Hf O Hf O O O O O Hf Hf O O O O Hf O O O Hf O O O O O Hf O O O O Hf Hf Hf Hf O O O O O O O O Hf O Hf O O O Hf O O O O Hf O O O O Hf O Hf O O Hf O Ce O O O O Ce O O O Ce Sc Ce O Sc Sc O O O O O O Sc", "tags": "1111011000111011111000110010011000100100011110010011110001100100001101111212212111112121222112222111121212112122121122111121122111221122222212221111111111111111111111", "positions_angstrom": [[0.015, 1.086, 12.608], [8.655, 0.876, 9.796], [8.637, 10.125, 10.874], [2.639, 7.876, 9.288], [8.864, 7.868, 6.304], [0.256, 4.271, 12.202], [1.344, 1.915, 12.148], [5.533, 2.681, 6.641], [7.373, 4.471, 6.001], [2.384, 2.802, 8.857], [5.063, 9.644, 13.02], [8.101, 4.315, 12.782], [5.719, 6.46, 10.908], [10.433, 10.126, 8.532], [3.312, 9.359, 9.368], [9.102, 3.698, 10.265], [8.65, 8.662, 10.175], [3.177, 1.579, 9.588], [7.827, 7.54, 9.349], [9.747, 3.645, 5.352], [7.304, 3.575, 8.445], [9.928, 2.061, 5.733], [3.57, 2.914, 19.088], [10.406, 7.138, 12.544], [4.35, 5.27, 8.761], [6.373, 3.944, 7.152], [1.862, 7.42, 10.62], [0.784, 9.171, 7.52], [3.167, 4.187, 8.642], [3.512, 5.557, 12.617], [9.841, 3.078, 15.654], [6.188, 0.344, 5.623], [8.029, 0.079, 7.468], [1.421, 7.861, 8.206], [1.519, 3.412, 11.529], [2.064, 2.247, 7.394], [4.922, 0.519, 7.975], [5.846, 0.259, 12.094], [10.311, 8.581, 6.383], [8.949, 4.845, 6.134], [3.718, 6.763, 8.841], [2.86, 4.236, 11.864], [10.004, 10.329, 11.74], [8.521, 4.53, 9.01], [4.136, 0.274, 9.387], [1.906, 10.106, 6.837], [2.13, 1.106, 6.26], [9.224, 3.704, 11.865], [5.07, 1.144, 6.475], [5.334, 5.141, 7.493], [4.663, 8.991, 14.435], [7.364, 10.205, 11.848], [5.139, 0.264, 10.637], [8.214, 5.986, 9.646], [7.746, 10.481, 5.862], [3.649, 1.097, 5.677], [9.071, 6.394, 5.629], [5.361, 5.102, 10.042], [5.953, 1.687, 12.811], [9.815, 1.931, 7.362], [0.899, 1.515, 5.262], [5.122, 9.949, 15.672], [9.45, 4.824, 7.691], [9.256, 0.728, 8.3], [8.181, 7.773, 7.789], [7.981, 8.925, 5.422], [4.271, 6.626, 11.649], [6.76, 6.46, 12.124], [8.751, 1.072, 5.145], [1.366, 7.662, 12.122], [6.258, 7.593, 9.831], [1.25, 3.233, 9.935], [3.591, 7.828, 17.503], [7.03, 9.382, 23.364], [6.968, 6.166, 19.196], [8.78, 6.798, 22.265], [5.278, 1.546, 22.263], [3.664, 4.832, 19.601], [5.278, 6.795, 22.266], [10.056, 5.51, 17.53], [6.799, 2.569, 19.03], [9.384, 9.41, 16.865], [8.544, 4.293, 16.55], [2.077, 6.789, 20.084], [1.777, 0.177, 23.734], [8.604, 1.823, 20.189], [0.033, 5.389, 21.786], [0.099, 1.347, 17.867], [0.029, 9.384, 23.365], [1.778, 6.796, 22.27], [0.025, 10.638, 21.781], [1.684, 1.534, 20.193], [3.73, 4.966, 17.544], [3.527, 10.633, 21.779], [0.029, 4.132, 23.367], [7.03, 2.659, 21.975], [1.776, 2.982, 23.79], [4.949, 6.646, 19.997], [9.413, 7.319, 16.555], [1.41, 10.216, 16.342], [7.507, 6.003, 17.297], [8.78, 8.233, 23.792], [7.865, 1.04, 14.991], [5.278, 0.174, 23.735], [7.094, 9.825, 19.764], [0.03, 7.915, 21.975], [8.454, 3.612, 18.447], [1.379, 4.428, 19.418], [8.777, 0.175, 23.739], [3.552, 0.836, 19.639], [8.78, 1.547, 22.264], [3.529, 9.382, 23.363], [0.102, 9.802, 18.463], [1.778, 8.236, 23.793], [3.897, 0.908, 17.666], [7.09, 0.555, 18.236], [7.031, 10.632, 21.779], [3.528, 7.908, 21.977], [5.449, 1.511, 20.2], [8.809, 6.382, 20.061], [3.088, 8.793, 14.887], [4.008, 2.894, 17.137], [0.028, 2.666, 21.972], [0.712, 1.682, 15.946], [6.938, 8.126, 18.812], [7.03, 7.909, 21.976], [8.776, 5.424, 23.736], [3.56, 8.121, 19.459], [9.108, 9.646, 19.672], [0.273, 7.797, 18.224], [5.279, 2.982, 23.789], [3.525, 5.381, 21.783], [0.199, 6.142, 19.333], [5.794, 4.361, 19.457], [7.026, 5.383, 21.781], [3.528, 2.659, 21.976], [5.277, 5.424, 23.739], [3.527, 4.131, 23.366], [8.78, 2.983, 23.792], [1.776, 1.548, 22.261], [7.024, 4.122, 15.14], [5.279, 8.234, 23.79], [7.029, 4.13, 23.364], [1.778, 5.425, 23.746], [10.431, 2.754, 19.529], [2.232, 6.508, 13.069], [2.266, 9.69, 19.002], [0.278, 0.66, 14.147], [0.51, 7.502, 15.312], [3.213, 6.318, 15.702], [2.458, 2.481, 15.924], [9.254, 2.16, 12.489], [9.093, 5.764, 15.104], [7.344, 10.05, 16.221], [1.098, 9.243, 14.545], [6.97, 6.146, 14.205], [5.969, 2.76, 17.22], [3.289, 9.737, 16.817], [0.284, 5.83, 14.019], [5.191, 7.483, 14.671], [1.706, 9.11, 12.676], [4.859, 9.575, 19.727], [1.753, 5.12, 15.238], [4.346, 5.156, 13.925], [7.822, 8.014, 15.361], [7.38, 2.564, 13.843]]}, "run_times": ["melt and quench of 2 cells with the learned potential PET-MAD, 64 runs (166 atoms): 2,159 to 4,455 s each on 4 vCPUs (AMD EPYC, Intel Xeon).", "r²SCAN relaxation, 127 runs (166 atoms): 387 to 5,953 s each on 16 vCPUs (AMD EPYC, Intel Xeon).", "HSE06 single point, 4 runs (166 atoms): 468 to 1,099 s each on 16 vCPUs (AMD EPYC, Intel Xeon)."]}